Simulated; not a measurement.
{"formula": "ScNbNi2Sn2", "space_group": "R3m", "property": "quasiparticle band gap", "method": {"name": "G₀W₀ from r²SCAN with the DFT code's correction for the incomplete basis, without phonons or spin–orbit coupling, but for the values that name the coupling", "program": "The DFT code, with the basis correction from", "known_error": "In our tests on 9 compounds of Fe, Co or Ni, G₀W₀ from r²SCAN with the basis correction and the self-energy's diagonal alone missed 9 measured band gaps by 0.3 eV on average (by 35% in the median) and by 0.4 at worst, and was too wide in 8 and too narrow in 1. Spin–orbit coupling was included in 7 of those tests."}, "notes": ["If the gap lies between d levels of Ni, it is among the least sure in GW, and can change by over 0.5 eV with the functional that GW starts from.", "For the gap with spin–orbit coupling, each band edge is moved as the coupling moves it in r²SCAN.", "Coordinates of k are in the reciprocal axes of the conventional cell."], "structure": {"cell": {"a": 4.255, "c": 20.932}, "sites": [["Sc", "3a", 0, 0, 0], ["Nb", "3a", 0, 0, 0.4976], ["Ni", "3a", 0, 0, 0.3787], ["Ni", "3a", 0, 0, 0.8703], ["Sn", "3a", 0, 0, 0.2492], ["Sn", "3a", 0, 0, 0.7491]], "relaxed_in": "r²SCAN", "starting_structure": "a calculated one from the Materials Project"}, "values": {"band_gap_eV": 0.63, "gap_type": "indirect", "valence_top_at": "zone-boundary point k = (0, 0, 1.5)", "conduction_bottom_at": "zone-boundary point k = (0, 0.5, 1)", "least_direct_gap_eV": 1.19, "least_direct_gap_at": "near k = (0.28, 0, 1.21)", "numerical_error_eV": 0.26, "quasiparticle_weight_at_valence_top": 0.73, "quasiparticle_weight_at_conduction_bottom": 0.71, "gap_between_the_same_states_in_r²SCAN_eV": 0.54, "gap_between_the_same_states_with_bare_exchange_eV": 2.7, "band_gap_with_spin_orbit_eV": 0.6, "least_direct_gap_with_spin_orbit_eV": 1.17}, "ground_state": {"method": "r²SCAN", "program": "dft", "energy_above_hull_meV_per_atom": 0, "band_gap_eV": 0.54, "band_gap_with_spin_orbit_eV": 0.5, "magnetic_order": "none"}, "notes_on_the_results": {"notes": ["On 108 k-points, with the screening and the empty bands cut off at 100 eV, G₀W₀'s gap is an unconverged 0.83 eV between the final edge states. Extrapolating the mesh, from 64 and 108 points, changes that by 0.00 eV. The DFT code's own correction for the incomplete basis, taken from two further runs on that finer mesh, one without it and one with it and with the program's own choice of bands and screening cutoff, changes it by −0.20 eV. An edge lies between the mesh's points, where the correction is interpolated. The numerical error is about ±0.26 eV, mostly from the basis. The basis's share of that error isn't measured for this crystal, but is taken as 40% of the correction, and at least 0.25 eV.", "The compact d levels of Ni converge very slowly with the basis in GW, so where they form a band edge, the gap rests on the DFT code's correction for that basis, and may be off by a few tenths of an eV.", "As is usual, this G₀W₀ takes only the self-energy's diagonal, and linearises the quasiparticle equation. The weights Z are from the runs without the basis correction.", "The DFT code gives the quasiparticle levels and their correction for the basis, and our own scripts extrapolate them in k-points and interpolate them onto a denser mesh of k-points."]}, "run_times": {"this_property": ["G₀W₀@r²SCAN quasiparticle energies with their ground state (6 atoms, 64 k-points, 292 bands, 100 eV screening cutoff): 39 s on 4 vCPUs (Intel Xeon).", "G₀W₀@r²SCAN quasiparticle energies with their ground state (6 atoms, 108 k-points, 292 bands, 100 eV screening cutoff): 23 s on 16 vCPUs (Intel Xeon).", "r²SCAN single point with band energies, 2 runs (6 atoms, 242 k-points): 11 s (bands at 1 k-point) and 12 s (bands at 22 k-points) on 4 vCPUs (Intel Xeon).", "G₀W₀@r²SCAN quasiparticle energies without the basis correction, with their ground state (6 atoms, 108 k-points, 292 bands, 100 eV screening cutoff): 52 s on 4 vCPUs (AMD EPYC).", "G₀W₀@r²SCAN quasiparticle energies with the basis correction, with their ground state (6 atoms, 108 k-points, 207 bands, 100 eV screening cutoff): 60 s on 4 vCPUs (AMD EPYC).", "r²SCAN+SOC single point with band energies (6 atoms, 196 k-points, with a search for the band edges over many further k-points): 19 s on 16 vCPUs (Intel Xeon).", "Together these used 23 vCPU-minutes."]}}